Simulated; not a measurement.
{"formula": "Ba(N3)Br", "space_group": "P2_1/m", "property": "refractive index and optical absorption", "method": {"name": "r²SCAN by independent particles, moved to HSE06's gap, without excitons, local fields, phonons or spin–orbit coupling", "program": "dft", "known_error": "In our tests on 54 crystals with direct gaps over 1.2 eV, it missed the refractive index measured below the gap by 3% on average, while Abbe numbers were about a quarter too high, and absorption near the edge was often only half the measured."}, "notes": ["Local fields, which are strong in a molecule or a molecular ion, would lower the index most along its bonds, and can halve the birefringence.", "The onsets rest on HSE06's gap, which is too narrow in such halides, and leave out excitons, which lower a real edge and so take back part of that error. In our tests on five, that gap lay from 1.5 eV under the measured edge of absorption to 0.3 above it.", "Coordinates of k are in the reciprocal axes of the conventional cell.", "The remaining notes are on the crystal's structure and ground state.", "r²SCAN makes azides too stable beside N₂. So an azide can seem stable though the real one would release energy by giving off N₂.", "The gap in r²SCAN is typically 20 to 30% too narrow, by our tests."], "caution": "Some of these results are doubtful; see the notes after them.", "structure": {"cell": {"a": 5.712, "b": 4.57, "c": 8.107, "beta": 101}, "sites": [["Ba", "2e", 0.1812, 0.25, 0.2503], ["N", "2e", 0.1438, 0.25, 0.8825], ["N", "2e", 0.3472, 0.25, 0.8713], ["N", "2e", 0.5482, 0.25, 0.8618], ["Br", "2e", 0.7361, 0.25, 0.4457]], "relaxed_in": "r²SCAN", "starting_structure": "a calculated one, made by putting other elements into a structure from the Materials Project or the Crystallography Open Database and relaxing it with the learned potential PET-OMat"}, "values": {"refractive_index_at_long_wavelengths": 1.89, "electronic_permittivity": 3.58, "refractive_index_at_589_nm": 1.94, "refractive_index_at_589_nm_by_polarisation": {"along b": 1.71, "nearly perpendicular to the ab plane": 1.74, "at 5° from a": 2.29}, "birefringence_at_long_wavelengths": 0.523, "birefringence_at_589_nm": 0.578, "abbe_number": 28, "onset_of_direct_absorption_at_1_per_μm_eV": 5.42, "onset_above_band_gap_eV": 0.22, "onset_of_direct_absorption_at_10_per_μm_eV": 5.73, "direct_absorption_at_589_nm_per_μm": 0, "efficiency_of_an_ideal_solar_cell_0.5_μm_thick_by_direct_absorption_percent": 0.0}, "ground_state": {"method": "r²SCAN", "program": "dft", "energy_above_hull_meV_per_atom": 30, "magnetic_order": "none"}, "notes_on_the_results": {"notes": ["Every transition is moved up by 0.76 eV, which makes the least direct gap 5.22 eV, as in HSE06. That is also its band gap, to within 0.02 eV.", "The transition across r²SCAN's least direct gap, at the zone-boundary point k = (0, 0, 0.5), is forbidden or nearly so: its Kane energy 2|p|²/m is under 0.01 eV. The first transition at that point whose mean Kane energy is 1 eV or more lies 0.23 eV higher.", "Some polarisation reaches 1 per μm at 5.39 eV, and at 5.74 eV all of them do, a spread of 0.35 eV. The first polarisation lies at 4° from a and the last nearly perpendicular to the ab plane, 90° apart.", "Up to 12 eV, the mean ε₂, smoothed by 0.1 eV, has peaks of 7.8 at 6.5 eV and 4.3 at 8.3 eV.", "Spin–orbit coupling, which is left out, narrows the least direct gap by 0.13 eV, and may move the onsets by as much."]}, "run_times": {"this_property": ["HSE06 single point with band energies (10 atoms, 24 k-points, bands at 4 k-points): 12 s on 16 vCPUs (Intel Xeon).", "r²SCAN single point with independent-particle optics (10 atoms, 80 k-points, 83 bands, k·p interpolation between the k-points): 46 s on 4 vCPUs (Intel Xeon).", "r²SCAN single point with independent-particle optics (10 atoms, 80 k-points, 1 k-point for the optics, 32 empty bands): 14 s on 4 vCPUs (Intel Xeon).", "Together these used 7.2 vCPU-minutes."]}}